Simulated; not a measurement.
{"formula": "LaAuSn", "space_group": "F-43m", "property": "effective masses", "method": {"name": "r²SCAN without spin–orbit coupling or phonons, as the bare bands' conductivity masses, averaged over each edge's carriers at 300 K", "program": "The DFT code and BoltzTraP2 26.3.1", "known_error": "In our tests against HSE06 with spin–orbit coupling, r²SCAN's mean masses were 8% off for the electrons of 12 semiconductors and 13% off for the holes of nine, which were mostly too light."}, "notes": ["The distance to the next band is the least at one k-point, among the states within 0.1 eV of the edge.", "Spin–orbit coupling on its heavy atoms can change the masses markedly.", "Spin–orbit coupling splits a degenerate valence top, and in our tests on nine cubic crystals made the holes' density-of-states mass 1.8 times lighter.", "Coordinates of k are in the reciprocal axes of the conventional cell.", "The remaining notes are on the crystal's structure and ground state.", "The ground state's two gaps alone don't show whether spin–orbit coupling has inverted the bands.", "In an intermetallic compound, boride, carbide or silicide of a transition metal, the gap in r²SCAN can be too wide as well as too narrow.", "With spin–orbit coupling a gap in r²SCAN is usually too narrow, unless the bands are inverted, so it needn't be nearer the real one than the gap without."], "values": {"electron_mass_mₑ": 0.35, "electron_density_of_states_mass_mₑ": 1.7, "effective_density_of_conduction_states_at_300_K_per_cm3": 5.7e+19, "conduction_bottom_at": "near k = (0.79, 0, 0)", "distance_to_the_next_conduction_band_eV": 1.01, "hole_mass_mₑ": 0.41, "hole_density_of_states_mass_mₑ": 1.0, "effective_density_of_valence_states_at_300_K_per_cm3": 2.7e+19, "valence_top_at": "Γ", "distance_to_the_next_valence_band_eV": 0.0}, "structure": {"cell": {"a": 6.967}, "sites": [["La", "4a", 0, 0, 0], ["Au", "4c", 0.25, 0.25, 0.25], ["Sn", "4b", 0.5, 0.5, 0.5]], "relaxed_in": "r²SCAN", "starting_structure": "a calculated one from the Open Quantum Materials Database"}, "ground_state": {"method": "r²SCAN", "program": "dft", "energy_above_hull_meV_per_atom": 0, "magnetic_order": "none"}, "notes_on_the_results": {"notes": ["Three bands meet at the valence top."]}, "run_times": {"this_property": ["r²SCAN single point with band energies, 7 runs (3 atoms, 7×7×7 k-mesh): from 5 s (bands at 1 k-point) to 14 s (bands at 320 k-points) on 4 vCPUs (AMD EPYC), summing to 61 s.", "BoltzTraP2, band interpolation and Boltzmann transport (3 atoms, 4 bands, 531 irreducible k-points): 27 s on 4 vCPUs (Intel Xeon).", "Together these used 5.9 vCPU-minutes."]}}